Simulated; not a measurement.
{"formula": "TlCd2InF8", "space_group": "P2/m", "property": "refractive index and optical absorption", "method": {"name": "r²SCAN by independent particles, moved to HSE06's gap, without excitons, local fields, phonons or spin–orbit coupling", "program": "dft", "known_error": "In our tests on 54 crystals with direct gaps over 1.2 eV, it missed the refractive index measured below the gap by 3% on average, while Abbe numbers were about a quarter too high, and absorption near the edge was often only half the measured."}, "notes": ["If p, d or f levels of Tl form a band edge, spin–orbit coupling mixes them, which can shrink the spread between polarisations.", "The onsets share the error of HSE06's gap. In our tests on 31 oxides and halides of Zn, Cd, Ga, In, Ge, Sn or Sb, HSE06's gap was nearly always narrower than the measured one, by 0.55 eV on average.", "In our tests on five halides of Tl or Pb, HSE06's gap with the coupling was 0.4 to 1.0 eV narrower than the measured one.", "Coordinates of k are in the reciprocal axes of the conventional cell.", "The remaining notes are on the crystal's structure and ground state.", "Without spin–orbit coupling, the gap in r²SCAN of a halide of Tl or Pb is typically about 10% too narrow."], "structure": {"cell": {"a": 5.123, "b": 7.313, "c": 5.163, "beta": 90}, "sites": [["Tl", "1a", 0, 0, 0], ["Cd", "2l", 0.5, 0.2509, 0.5], ["In", "1b", 0, 0.5, 0], ["F", "2m", 0.4156, 0, 0.7293], ["F", "2n", 0.3209, 0.5, 0.7333], ["F", "4o", 0.1691, 0.3036, 0.2344]], "relaxed_in": "r²SCAN", "starting_structure": "a calculated one from the Alexandria database"}, "values": {"refractive_index_at_long_wavelengths": 1.65, "electronic_permittivity": 2.72, "refractive_index_at_589_nm": 1.69, "refractive_index_at_589_nm_by_polarisation": {"at 19° from a": 1.66, "at 19° from c": 1.68, "along b": 1.71}, "birefringence_at_long_wavelengths": 0.041, "birefringence_at_589_nm": 0.05, "abbe_number": 24, "onset_of_direct_absorption_at_1_per_μm_eV": 4.08, "onset_above_band_gap_eV": 0.78, "onset_of_direct_absorption_at_10_per_μm_eV": 4.29, "direct_absorption_at_589_nm_per_μm": 0, "efficiency_of_an_ideal_solar_cell_0.5_μm_thick_by_direct_absorption_percent": 0.0}, "ground_state": {"method": "r²SCAN", "program": "dft", "energy_above_hull_meV_per_atom": 85, "magnetic_order": "none"}, "notes_on_the_results": {"notes": ["Every transition is moved up by 0.80 eV, which makes the least direct gap 4.08 eV, as in HSE06. The band gap in HSE06 is 3.30 eV, and without phonons nothing is absorbed between the two.", "The transition across r²SCAN's least direct gap, at the zone-boundary point k = (0, 0.5, 0), is allowed: its Kane energy 2|p|²/m is 1.84 eV, as a mean over polarisations.", "Some polarisation reaches 1 per μm at 4.08 eV, and at 4.32 eV all of them do, a spread of 0.25 eV. The first polarisation lies along b and the last at 27° from c, 90° apart.", "Up to 11 eV, the mean ε₂, smoothed by 0.1 eV, has peaks of 2.2 at 4.5 eV, 2.1 at 7.9 eV and 1.8 at 8.9 eV."]}, "run_times": {"this_property": ["HSE06 single point with band energies (12 atoms, 60 k-points, bands at 7 k-points): 26 s on 16 vCPUs (Intel Xeon).", "r²SCAN single point with independent-particle optics (12 atoms, 96 k-points, 48-point k-mesh for the optics, 102 bands, k·p interpolation between the k-points): 87 s on 4 vCPUs (Intel Xeon).", "r²SCAN single point with independent-particle optics (12 atoms, 96 k-points, 1 k-point for the optics, 21 empty bands): 34 s on 4 vCPUs (Intel Xeon).", "Together these used 15 vCPU-minutes."]}}